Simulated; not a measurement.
{"formula": "LiZr2Cd5", "space_group": "I4/mmm", "property": "magnetic ground state among collinear orders", "method": {"name": "r²SCAN", "program": "dft", "known_error": "On metals with no moment on V to Ni or in an f shell in our tests, it told rightly whether a magnet has a net moment or is an antiferromagnet in 4 of 7, gave moments to 7 of 18 that have no magnetic order, and made weak magnets' moments several times too large. Its competing phases and elements may have used any of our builds. Put on one zero, their energies agreed within 0.13 meV per atom in nine of ten, but about one magnetic run in fifty ended in another state."}, "notes": ["The moments are spins alone, and a site's is that within a sphere whose radius is about 0.4 of its atom's shortest bond."], "caution": "Some of these results are doubtful; see the notes after them.", "structure": {"cell": {"a": 4.435, "c": 16.609}, "sites": [["Li", "2a", 0, 0, 0], ["Zr", "4e", 0, 0, 0.2518], ["Cd", "2b", 0, 0, 0.5], ["Cd", "8g", 0, 0.5, 0.1186]], "relaxed_in": "r²SCAN", "starting_structure": "a calculated one from the Alexandria database"}, "values": {"magnetic_order": "antiferromagnetic", "kind_of_order_is_decided_in_this_method": false, "net_moment_μB_per_formula_unit": 0.0, "site_moments_μB": {"Zr": [0.28, -0.28]}, "list_of_orders": [{"order": "spins opposed in none of the Zr–Zr pairs at 3.16 Å and all at 8.12 Å", "energy_meV_per_magnetic_atom": -1.6}, {"order": "the ground state's order (spins opposed in half of the Zr–Zr pairs at 3.16 Å and none at 8.12 Å)", "energy_meV_per_magnetic_atom": -0.9}, {"order": "spins opposed in half of the Zr–Zr pairs at 3.16 Å and all at 8.12 Å", "energy_meV_per_magnetic_atom": -0.2}, {"order": "parallel spins", "energy_meV_per_magnetic_atom": 0}]}, "ground_state": {"method": "r²SCAN", "program": "dft", "energy_above_hull_meV_per_atom": 0}, "notes_on_the_results": {"notes": ["By their coarse meshes of k-points, the list's energies can be several meV off.", "The magnetic order is undecided, since the lowest states are too close to rank with confidence. The values are for one of them. Spins are opposed in half of the Zr–Zr pairs at 3.14 Å and in half at 4.44 Å. The spins form (101) layers 2.2 Å apart, two up and two down. DFT often gives a metal weak moments that the real one lacks, so this one's may not be real.", "This is the lowest state found from nine collinear starts. The list's distances and energies, per Zr, are from rougher runs with fewer k-points, on the structure relaxed from parallel spins. With the two compared states relaxed and with the full k-points, this state lies 4.0 meV per Zr below the state without moments. The order that is lowest in the list has no final run to set against this one, so the pattern of the opposed spins is in doubt. The list leaves out the state without moments, which lies at +3.4.", "In its magnetic order, a distortion shifts atoms by up to 0.01 Å, which is averaged out in the structure that is given."]}}